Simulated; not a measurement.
{"material": "amorphous Fe₇₈B₁₄Hf₈", "nominal_atomic_percent": {"B": 14.0, "Fe": 78.0, "Hf": 8.0}, "how_its_cells_were_made": "The learned potential PET-OMat-S 1.0 cooled 4 melts of about 100 atoms (starting temperature 3100 to 4100 K) at 84 to 110 K/ps, with its pressure corrected to DFT's, to 45% of their starting temperature, and then to 300 K in a few ps. VASP, in r²SCAN at one k-point, with collinear spin from a ferromagnetic start, then relaxed each glass's atoms and volume at 0 K. So fast a quench leaves more disorder than a real glass has, and the composition may really crystallise or unmix.", "cell": "Number 1 of 4. One cell's values scatter about the glass's.", "atoms_in_the_cell": {"B": 14, "Fe": 78, "Hf": 8}, "structure": {"method": "A learned potential's quench, relaxed in r²SCAN by VASP.", "cubic_cell_side_angstrom": 10.536, "positions_angstrom": {"B": [[9.77, 10.22, 1.17], [1.62, 4.41, 4.31], [8.33, 8.52, 3.46], [2.04, 0.6, 0.22], [2.71, 0.47, 1.75], [1.68, 10.47, 7.71], [8.04, 1.68, 5.23], [5.87, 9.47, 1.35], [0.05, 3.41, 9.66], [2.99, 0.64, 5.12], [0.51, 7.58, 6.34], [5.98, 8.22, 8.58], [9.27, 4.81, 6.02], [0.79, 7.51, 0.29]], "Fe": [[10.52, 3.68, 3.39], [5.25, 7.52, 1.3], [9.03, 6.29, 3.7], [5.06, 6.97, 5.35], [10.39, 3.68, 1.13], [7.68, 1.85, 8.84], [8.59, 3.65, 4.42], [6.45, 2.83, 0.39], [9.55, 8.69, 5.25], [6.89, 8.56, 10.29], [9.56, 6.04, 0.57], [5.98, 8.68, 3.48], [1.77, 2.73, 0.03], [1.06, 10.22, 5.71], [6.33, 10.24, 8.36], [8.53, 3.78, 10.11], [5.91, 0.76, 2.35], [7.59, 10.47, 4.3], [6.54, 0.46, 0.09], [4.07, 9.61, 2.34], [8.19, 4.42, 2.13], [2.09, 10.27, 3.56], [2.65, 6.62, 5.47], [3.7, 1.7, 3.14], [5.06, 0.27, 4.61], [8.01, 8.5, 7.9], [0.32, 5.84, 5.15], [2.07, 8.48, 7.35], [7.92, 6.45, 9.29], [4.07, 2.36, 5.47], [1.66, 3.66, 8.28], [10.51, 7.2, 8.83], [3.83, 5.69, 7.69], [6.19, 1.55, 6.63], [2.36, 3.61, 2.12], [4.95, 3.55, 2.01], [3.65, 7.3, 3.32], [7.34, 5.2, 5.8], [9.98, 10.15, 3.35], [6.46, 5.3, 0.52], [7.71, 7.22, 1.75], [10.24, 9.31, 7.54], [3.96, 0.16, 7.07], [8.4, 2.96, 6.69], [7.91, 9.67, 1.79], [1.26, 9.53, 1.38], [3.7, 4.6, 3.89], [5.0, 6.68, 9.58], [0.31, 3.55, 6.04], [2.04, 1.78, 6.67], [4.09, 1.56, 0.7], [9.38, 8.39, 10.49], [9.14, 6.73, 6.77], [2.59, 4.23, 6.08], [10.04, 1.47, 4.88], [3.56, 9.0, 5.12], [2.77, 7.69, 1.03], [4.32, 8.12, 7.42], [1.04, 9.67, 9.53], [8.3, 0.18, 6.8], [1.21, 5.27, 10.19], [1.16, 8.1, 4.15], [6.11, 9.28, 6.14], [10.49, 1.28, 0.01], [9.67, 4.67, 8.18], [5.05, 4.59, 5.95], [6.39, 6.7, 7.28], [3.84, 5.64, 1.51], [8.7, 10.4, 9.62], [10.05, 8.08, 2.22], [7.43, 7.6, 5.11], [1.78, 2.29, 4.38], [0.83, 1.48, 2.23], [5.17, 1.65, 9.06], [2.49, 7.13, 9.29], [1.26, 5.87, 7.43], [4.01, 3.04, 7.64], [2.69, 1.29, 8.95]], "Hf": [[4.06, 9.52, 9.92], [6.21, 2.8, 4.13], [6.46, 4.21, 8.31], [6.11, 5.77, 3.3], [3.92, 4.07, 10.02], [1.18, 5.99, 2.41], [10.34, 1.57, 7.97], [8.54, 1.71, 2.07]]}}, "density": {"method": "The volume that VASP's r²SCAN gave after the learned potential's quench.", "known_error": "Against 31 measured amorphous metals it was 3% high on average, and its root-mean-square error in a change was 9%.", "g_per_cm3": 8.43}}